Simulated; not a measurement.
{"step": "CH2CHCCH* → CH2CHCC* + H*", "face": "RhAl(110)", "about": "Part of a network of reactions for the thermal atomic layer deposition of RhAl on itself. The slab was cut from the crystal at rev-vdW-DF2's lattice (a = 2.990 Å), and is 6.4 Å thick, with its lowest 50% of atoms held and Al and Rh outermost. In rev-vdW-DF2 it had the lowest surface energy of 8 endings of 5 low-index faces that aren't polar, each in its smallest cell, at chemical potentials midway between those of the film's equilibria with its two neighbouring solids. In rev-vdW-DF2's tests of this slab with Cl, CO and an adatom, a finer k-mesh than the energies' moved an energy of adsorption by up to 0.04 eV (2.3%), a wider cell (where the site was the same) by 0.009 eV (0.5%), and more held layers by 0.06 eV (3.7%), where the percentages are of those energies' mean size.", "method": "Plane-wave PAW DFT in our DFT code. rev-vdW-DF2 made the structures and vibrations, from starts that learned potentials proposed, and r²SCAN+rVV10, optB88-vdW and RPBE are single points on those structures. optB88-vdW is close kin to rev-vdW-DF2, so their agreement shows little, and RPBE has no dispersion, so it binds large fragments too weakly. A star marks what is adsorbed. Each fragment is alone in its cell on a clean face, where a film that grows is crowded and rough. Energies are electronic, with no zero-point energy unless they say so. The slab is Al32Rh32, with its lowest 32 atoms held, in a cell of 1.01 nm² by 25 Å, with a dipole correction. Its k-mesh is 2×2 shifted for structures and 3×3 for energies, which are extrapolated from a Gaussian smearing of 0.2 eV. Each energy had a search for lower electronic states. rev-vdW-DF2's also tested for a magnet, and the other methods have spin only where it found one. Wavenumbers are with the slab held still, so by the reduced mass the stretch of a bond to one of its atoms is too low, by up to about half where that atom is much the lighter. Reactants and products are each at their lowest found, and apart, from runs that aren't among those timed here. Free molecules and solids were relaxed in rev-vdW-DF2 too, in cells and meshes of their own, and each method has one cutoff for them and the slab. Atoms count as bonded within 1.22 times the sum of their covalent radii plus 0.1 Å, and hollows of different stacking aren't told apart.", "search": "The learned potential PET-MAD began 18 scans and 40 guesses with the bonds half made, and refined the lowest, which it also tried at 24 other places. Another learned potential climbed from 32 copies of the lowest tops. DFT tried 3 of the lowest paths, and a lower one may exist. Moves between sites and conformers are taken to be faster than the step. One calculator jumped between all these structures, which is the likely cause of any warning on its trajectory's energy.", "known_errors": ["Against 15 barriers of small molecules on Ru, Rh, Ir and NiAl, derived from measurements (three are those of functionals that match molecular beams, one of them RPBE), the mean absolute error was 0.41 eV (46% of the mean size) in rev-vdW-DF2, 0.50 (55%) in r²SCAN+rVV10, 0.35 (39%) in optB88-vdW and 0.16 (18%) in RPBE. On average rev-vdW-DF2 put the 7 from the gas 0.56 eV (77%) too low, the 5 splittings on the surface 0.29 eV (31%) too low and the 3 recombinations 0.28 eV (22%) too high. In rev-vdW-DF2, 29 differences between them of over 0.2 eV (0.87 on average) were 58% off, and 86% had the right sign. So rev-vdW-DF2 missed our pass mark (0.2 eV and 25%, with differences under 50% off and 85% right in sign). RPBE met it. Trends between faces are barely tested. No measured case had a halogen, a precursor or a large ligand, or was on Mo or a silicide.", "A random 162 steps were searched again on PET-MAD alone, about three times as hard and from another seed. In rev-vdW-DF2 its top was over 0.1 eV lower (about 14% of a typical barrier) in 24, and that much higher in 11. Only 10 of the lower ones were converged saddles that lead to the products, and those were at most 0.5 eV lower.", "As a test of the program alone, VASP made r²SCAN+rVV10 single points on the same structures for 1099 steps of smaller fragments without spin. Its barriers differed from our DFT code's by a mean 0.004 eV (0.6% of their mean size), and by at most 0.03."], "outcome": "The top is a saddle that was converged on DFT's forces, with a negative curvature along its mode. DFT relaxations from its two sides gave the structures before and after it. Those could stop at 0.05 eV/Å, so either may be a shelf and no true minimum.", "top_above_the_reactants_eV": {"rev-vdW-DF2": 1.21, "r²SCAN+rVV10": 1.31, "optB88-vdW": 1.15, "RPBE": 0.98, "range": "0.33 eV, 28% of their mean size (0.16 eV without RPBE)"}, "top_above_the_free_molecule_eV": {"rev-vdW-DF2": -1.16, "r²SCAN+rVV10": -1.37, "optB88-vdW": -1.01, "RPBE": -0.21, "range": "1.16 eV, 124% of their mean size (0.36 eV without RPBE)", "signs": "agree"}, "reaction_energy_eV": {"rev-vdW-DF2": 0.42, "r²SCAN+rVV10": 0.43, "optB88-vdW": 0.33, "RPBE": 0.26, "range": "0.17 eV, 47% of their mean size (0.10 eV without RPBE)", "signs": "agree"}, "rates": {"about": "By transition-state theory, at kT/h over the highest in free energy of the top and the two sides, with no tunnelling, diffusion or count of equivalent paths. Where two fragments meet, a constant is per site, and is to be multiplied by both coverages. The adsorbate's atoms vibrate harmonically on a rigid slab, with imaginary modes and those under 50 cm⁻¹ raised to that, which understates the entropy of what is loosely bound.", "°C": [200, 300, 400], "forward": {"rev-vdW-DF2_zero_point_change_to_the_top_eV": -0.15, "rev-vdW-DF2_prefactor_over_the_top_at_300_°C_per_s": "2.1e+14", "log10_rate_constant_per_s": {"rev-vdW-DF2": [2.8, 4.9, 6.4], "r²SCAN+rVV10": [1.8, 4.1, 5.7], "optB88-vdW": [3.5, 5.5, 6.9], "RPBE": [5.3, 6.9, 8.1], "range": [3.5, 2.8, 2.4], "range_without_RPBE": [1.7, 1.4, 1.2]}}, "backward": {"rev-vdW-DF2_zero_point_change_to_the_top_eV": -0.01, "rev-vdW-DF2_prefactor_over_the_top_at_300_°C_per_s": "1.1e+13", "log10_rate_constant_per_s": {"rev-vdW-DF2": [4.6, 6.1, 7.2], "r²SCAN+rVV10": [3.6, 5.3, 6.5], "optB88-vdW": [4.3, 5.9, 7.0], "RPBE": [5.4, 6.8, 7.7], "range": [1.8, 1.5, 1.2], "range_without_RPBE": [1.0, 0.8, 0.7]}}, "from_the_gas": {"about": "Of an ideal gas that is trapped at every collision, and then either leaves or takes this step, on 15 sites a nm².", "collisions_per_site_and_s_at_10_Pa": [11000.0, 10000.0, 9400.0], "log10_chance_per_collision": {"rev-vdW-DF2": [0.0, 0.0, 0.0], "r²SCAN+rVV10": [0.0, 0.0, 0.0], "optB88-vdW": [0.0, 0.0, 0.0], "RPBE": [-1.5, -1.9, -2.2], "range": [1.5, 1.9, 2.2], "range_without_RPBE": [0.0, 0.0, 0.0]}}}, "in_rev-vdW-DF2": {"apart": {"CH2CHCCH*": "C to 2 Al and 1 Rh (×2); C to 1 Rh (×2)", "CH2CHCC*": "C to 1 Al and 2 Rh (×2)", "H*": "H to 1 Al and 2 Rh"}, "along_the_path": {"before": {"eV_against_the_top_on_the_structures_mesh": -0.93, "parting_C1–H2_Å": 1.1, "bonded": "C to 1 Al and 1 Rh (×2)"}, "top": {"eV_against_the_top_on_the_structures_mesh": 0.0, "parting_C1–H2_Å": 1.56, "bonded": "C to 1 Al and 2 Rh; H to 1 Rh; C to 1 Rh"}, "after": {"eV_against_the_top_on_the_structures_mesh": -0.62, "parting_C1–H2_Å": 3.11, "bonded": "C to 1 Al and 2 Rh; H to 1 Al and 2 Rh; C to 1 Rh"}}, "at_the_top": {"bonds_to_the_slab_Å": {"C1–Rh(s)": [1.99, 2.24], "C1–Al(s)": [2.15], "H2–Rh(s)": [1.66], "C3–Rh(s)": [2.22]}, "own_bonds_Å": {"C1–C3": 1.3, "C3–C4": 1.42, "C4–H5": 1.1, "C4–C6": 1.35, "C6–H7": 1.09, "C6–H8": 1.09}, "bader_charge_e": -0.67, "bader_charges_e": {"C1": -0.63, "H2": 0.01, "C3": -0.21, "C4": 0.04, "H5": 0.05, "C6": -0.03, "H7": 0.04, "H8": 0.05}, "work_function_eV": {"clean": 5.05, "with_it": 4.36}, "d_band_centre_of_the_bonded_atoms_when_clean_eV": -1.61, "largest_move_of_a_slab_atom_Å": 0.18, "wavenumbers_cm-1": "849i 52 91 135 222 227 271 326 365 431 589 664 903 923 942 1069 1266 1379 1570 1717 1774 3008 3031 3134", "structure_Å": "C1 0.00 0.00 1.32; H2 -0.01 -1.53 1.62; C3 0.68 0.89 1.99; C4 0.91 1.56 3.22; H5 0.28 1.25 4.06; C6 1.84 2.52 3.40; H7 1.98 3.00 4.37; H8 2.48 2.85 2.57; Al(s) -1.32 1.06 0.01; Rh(s) 1.49 0.92 -0.07; Rh(s) -0.29 -1.45 -0.01"}}, "notes": ["No barrier was sought between the gas and its adsorbed state."], "run_times": ["a search for a fragment's poses with the learned potential PET-MAD (72 atoms): 269 s on 16 vCPUs (AMD EPYC).", "a search for a step's saddles with the learned potential PET-MAD (72 atoms): 337 s on 16 vCPUs (AMD EPYC).", "rev-vdW-DF2 search for a saddle and its ends in our DFT code, with the learned potential PET-MAD choosing the steps (72 atoms): 557 s on 16 vCPUs (AMD EPYC).", "rev-vdW-DF2 relaxation of a slab in our DFT code (64 atoms): 21 s on 16 vCPUs (AMD EPYC).", "rev-vdW-DF2 single point on a slab in our DFT code, with a search for lower electronic states, 3 runs (64 to 72 atoms): 12 to 153 s each on 16 vCPUs (AMD EPYC).", "r²SCAN+rVV10 single point on a slab in our DFT code, with a search for lower electronic states, 2 runs (64 to 72 atoms): 72 to 378 s each on 16 vCPUs (AMD EPYC, Intel Xeon).", "optB88-vdW single point on a slab in our DFT code, with a search for lower electronic states, 2 runs (64 to 72 atoms): 21 to 41 s each on 16 vCPUs (AMD EPYC).", "RPBE single point on a slab in our DFT code, with a search for lower electronic states, 2 runs (64 to 72 atoms): 18 to 21 s each on 16 vCPUs (AMD EPYC).", "searches for saddles and their ends with a learned potential, and not DFT (72 atoms): 21 s on one shared H100.", "rev-vdW-DF2 force constants of an adsorbate by finite differences in our DFT code, 2 runs (72 atoms): 258 to 781 s each on 16 vCPUs (Intel Xeon)."]}